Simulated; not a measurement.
{"formula": "MgZrAs", "space_group": "P4/nmm", "property": "orbital make-up of the electronic states", "method": {"name": "r²SCAN, with Löwdin's projections of the states", "program": "our DFT code", "known_error": "In our tests on 61 crystals, our DFT code and VASP agreed within 0.05 eV on a centre and 1 point on a share nine times in ten, but another choice of orbitals often changes a share by 10 to 60% of itself, and typically moves a centre by 0.1 eV, or by 0.3 for an early metal's d and 0.7 for a metal's p."}, "notes": ["Our DFT code projects the states on free atoms' orbitals, made orthogonal by Löwdin's method, and our own script averages over energy, so counts and shares are approximate.", "A shell's centre is the mean energy of the middle 80% of its filled states, over all its element's atoms, and its marks are the means around their 10% and 90% points. Its count includes its share of the bonds, so a formally empty shell has one too.", "Energies are from the Fermi level, and states are counted down to −17 eV. A shell may have gaps between its marks, so its centre is a mean and needn't be a level. Weight in a distant band can pull a mark far out, and the centre too.", "Densities of states are of both spins, and are converged to about 5%, except beside narrow peaks and in dips. Those at the Fermi level are averaged over about 0.1 eV, so beside a steep edge they take in its tail.", "The rest of the states lies in shells that aren't named, such as most elements' outer s, or in no orbital, as between the atoms. Most metals' empty p shells aren't projected on, so their neighbours' counts and shares take in part of that weight."], "values": {"filled_shells": {"Zr 4d": {"electrons_per_atom": 3.3, "centre_eV": -2.55, "lower_mark_eV": -7.0, "upper_mark_eV": -0.4}, "As 4s": {"electrons_per_atom": 1.6, "centre_eV": -11.94, "lower_mark_eV": -12.4, "upper_mark_eV": -9.2}, "As 4p": {"electrons_per_atom": 4.0, "centre_eV": -4.13, "lower_mark_eV": -5.8, "upper_mark_eV": -2.3}}, "states_at_the_fermi_level_per_eV_per_atom": 0.47, "mean_states_per_eV_per_atom_in_ranges_from_the_fermi_level": {"−1.5 to 0 eV": 0.41, "−0.3 to 0 eV": 0.5, "0 to 0.3 eV": 0.39, "0 to 1.5 eV": 0.5}, "shares_at_the_fermi_level_percent": {"Zr 4d": 71, "As 4p": 12, "As 4s": 1, "the rest": 17}, "states_at_the_fermi_level_per_eV_per_atom_of_its_element": {"Zr 4d": 0.99, "As 4s": 0.01, "As 4p": 0.16}}, "structure": {"origin_choice": 2, "cell": {"a": 3.883, "c": 7.709}, "sites": [["Mg", "2a", 0.75, 0.25, 0], ["Zr", "2c", 0.25, 0.25, 0.3505], ["As", "2c", 0.25, 0.25, 0.7036]], "relaxed_in": "r²SCAN", "starting_structure": "a calculated one from the Alexandria database"}, "ground_state": {"method": "r²SCAN", "program": "our DFT code", "energy_above_hull_meV_per_atom": 120, "magnetic_order": "none"}, "notes_on_the_results": {"notes": ["Within 1.5 eV of the Fermi level the density of states, per eV and atom and averaged over about 0.1 eV, is highest (0.98) at +1.35 eV. Within 1.5 eV of the Fermi level it is lowest (0.27) at −0.70 eV."]}, "run_times": {"this_property": ["Our DFT code, r²SCAN single point with density of states (6 atoms, 405 k-points, 2,601-point k-mesh for the density of states): 31 s on 4 vCPUs (Intel Xeon)."]}}